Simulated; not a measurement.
{"formula": "C5H18Cl3N5O3RuS", "space_group": "P2_1", "property": "Bader charges", "method": {"name": "r²SCAN+rVV10, with Bader's analysis of the density", "program": "our DFT code", "known_error": "In our tests on over 100 crystals, our DFT code's and VASP's mean charges of an element differed by 0.01 e in the median, and by about 0.3 e at most, in perchlorates, where our DFT code's match a calculation with all the electrons."}, "notes": ["Sites are numbered by element in the order of the structure's list, and are given only where an element's atoms differ by 0.05 e or more.", "A Bader charge is not an oxidation state: in a salt it's usually smaller, and in an alloy it also counts how the atoms share the space.", "Our own script averages the atoms' charges, and gives any maximum of the density on a bond between two like atoms of a non-metal or metalloid to those atoms.", "The remaining notes are on the crystal's structure and ground state.", "In a crystal of molecules, the gap in r²SCAN+rVV10 was typically 35 to 45% narrower than by G₀W₀ in our tests."], "values": {"mean_charges_e": {"Ru": 1.16, "C": 0.23, "O": -1.28, "N": -1.17, "H": 0.38, "S": 2.2, "Cl": -0.58}, "charges_of_unlike_sites_e": {"C1": 0.5, "C2": 0.03, "C3": 0.03, "C4": 0.07, "C5": 0.51, "O1": -1.3, "O2": -1.3, "O3": -1.24, "N1": -1.14, "N2": -1.14, "N3": -1.13, "N4": -1.32, "N5": -1.14, "H1": 0.44, "H2": 0.43, "H3": 0.43, "H4": 0.43, "H5": 0.44, "H6": 0.13, "H7": 0.44, "H8": 0.44, "H9": 0.1, "H10": 0.61, "H11": 0.42, "H12": 0.43, "H13": 0.61, "H14": 0.14, "H15": 0.47, "H16": 0.11, "H17": 0.42, "H18": 0.43, "Cl1": -0.78, "Cl2": -0.76, "Cl3": -0.19}, "mean_basin_volumes_Å3": {"Ru": 12.9, "C": 10.4, "O": 19.3, "N": 13.2, "H": 3.7, "S": 10.3, "Cl": 31.8}}, "structure": {"cell": {"a": 7.039, "b": 10.532, "c": 9.916, "beta": 91.88}, "sites": [["Ru", "2a", 0.2154, -0.0004, 0.3117], ["C", "2a", 0.2953, 0.9359, 0.0203], ["C", "2a", 0.3832, 0.9341, 0.8979], ["C", "2a", 0.3887, 0.5813, 0.0078], ["C", "2a", 0.4536, 0.5063, 0.1146], ["C", "2a", 0.4856, 0.577, 0.889], ["O", "2a", 0.1089, 0.4242, 0.4955], ["O", "2a", 0.1205, 0.0721, 0.6094], ["O", "2a", 0.3793, 0.2558, 0.7431], ["N", "2a", 0.0336, 0.5322, 0.8086], ["N", "2a", 0.193, 0.8003, 0.2844], ["N", "2a", 0.2534, 0.2002, 0.3199], ["N", "2a", 0.3605, 0.0039, 0.1268], ["N", "2a", 0.4815, 0.9666, 0.4128], ["H", "2a", -0.0006, 0.5898, 0.8876], ["H", "2a", 0.0906, 0.7712, 0.2156], ["H", "2a", 0.1309, 0.581, 0.7546], ["H", "2a", 0.0959, 0.4522, 0.8482], ["H", "2a", 0.1603, 0.2468, 0.3791], ["H", "2a", 0.1667, 0.8809, 0.0324], ["H", "2a", 0.1683, 0.7555, 0.3736], ["H", "2a", 0.3212, 0.7662, 0.2549], ["H", "2a", 0.2636, 0.6404, 0.0159], ["H", "2a", 0.3105, 0.2553, 0.8275], ["H", "2a", 0.3869, 0.2266, 0.3529], ["H", "2a", 0.2323, 0.2375, 0.2251], ["H", "2a", 0.3096, 0.195, 0.6872], ["H", "2a", 0.3251, 0.8778, 0.8147], ["H", "2a", 0.4395, 0.4044, 0.6422], ["H", "2a", 0.4372, 0.6331, 0.8028], ["H", "2a", 0.4629, 0.923, 0.5031], ["H", "2a", 0.563, 0.0456, 0.4308], ["S", "2a", 0.0655, 0.9968, 0.4909], ["Cl", "2a", 0.1205, 0.2586, 0.9895], ["Cl", "2a", 0.2627, 0.7342, 0.6047], ["Cl", "2a", 0.3294, 0.501, 0.2605]], "relaxed_in": "r²SCAN+rVV10", "starting_structure": "a measured one from the Crystallography Open Database"}, "ground_state": {"method": "r²SCAN+rVV10", "program": "our DFT code", "energy_above_hull_meV_per_atom": 160, "magnetic_order": "none"}, "run_times": {"this_property": ["Our DFT code, r²SCAN+rVV10 single point with Bader charges (72 atoms, 60 k-points): 57 s on 16 vCPUs (Intel Xeon)."]}}